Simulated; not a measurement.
{"formula": "PbHfO3", "space_group": "Pbam", "property": "relaxed structure and ground state", "method": {"name": "BLYP", "program": "dft", "in_general": "The crystal is relaxed with density functional theory in a plane-wave PAW code, using BLYP, a GGA functional, with spin. DFT starts from a learned potential's guess (PET-MAD or PET-OMat) where that lies near the starting structure, and from the starting structure too where the guess goes far. A few collinear magnetic orders are tried wherever a moment survives, and the relaxation keeps the starting symmetry unless such an order lowers it. All this is at 0 K, for perfectly ordered crystals, without zero-point energy, spin–orbit coupling, a Hubbard U or long-range dispersion forces.", "caveats": ["Spin–orbit coupling, which is left out, may narrow this gap. In our tests on 186 insulators with lead, pooled over methods from PBE and r²SCAN to hybrids and G₀W₀, it took 0.3 eV off the gap in the median, and up to 1.4."]}, "structure": {"cell": {"a": 6.004, "b": 11.927, "c": 8.35}, "sites": [["Pb", "4g", 0.2005, 0.1322, 0], ["Pb", "4h", 0.1934, 0.1267, 0.5], ["Hf", "8i", 0.2393, 0.3771, 0.2502], ["O", "4e", 0, 0, 0.2901], ["O", "4f", 0, 0.5, 0.268], ["O", "4g", 0.2104, 0.9, 0], ["O", "4h", 0.2305, 0.8473, 0.5], ["O", "8i", 0.0257, 0.2414, 0.223]], "relaxed_in": "BLYP", "starting_structure": "a measured one from the Crystallography Open Database", "before_relaxation": {"space_group": "Pbam", "cell": {"a": 5.84, "b": 11.706, "c": 8.175}, "sites": [["Pb", "4g", 0.2072, 0.1298, 0], ["Pb", "4h", 0.2114, 0.1232, 0.5], ["Hf", "8i", 0.2421, 0.3745, 0.2545], ["O", "4e", 0, 0, 0.2932], ["O", "4f", 0, 0.5, 0.265], ["O", "4g", 0.1996, 0.9017, 0], ["O", "4h", 0.2329, 0.8439, 0.5], ["O", "8i", 0.028, 0.241, 0.219]]}}, "values": {"volume_Å3_per_atom": 14.95, "density_g_per_cm3": 9.64, "formation_energy_eV_per_atom": -2.631, "band_gap_eV": 2.95, "least_direct_gap_eV": 2.95, "magnetic_order": "none"}, "measured": ["Measured at an unlisted temperature: a = 5.840 Å, b = 11.706 Å and c = 8.175 Å (Philosophical Magazine, Part A 79, 847, 1999; COD 1521291). The relaxed volume is 7.0% larger. In the measured cell, the relaxed fractional coordinates put every atom within 0.12 Å of its measured place."], "notes_on_the_results": {"notes": ["Relaxed PbHfO₃: space group Pbam, 40 atoms in the primitive cell, 14.95 Å³ per atom, 9.64 g/cm³", "Neighbours: Pb1 has 4 O (3 at 2.50 and 1 at 2.77 Å) [PbO₄, all to one side, with angles of 70, 82, 96 and 122°; 4 more O at 3.09 to 3.13 Å]. Pb2 has 8 O at 2.56 to 3.07 Å [3 more O at 3.34 to 3.44 Å]. Hf has 6 O at 2.06 to 2.24 Å [HfO₆ octahedron, angles 83 to 98°]. O1, O3 and O4 have 2 Hf at 2.12 to 2.17 Å (158 to 162° apart) and 2 Pb at 2.50 to 2.77 Å. O2 has 2 Hf at 2.06 Å (172° apart) and 2 Pb at 3.07 Å. O5 has 2 Hf at 2.08 and 2.24 Å (163° apart) and 2 Pb at 2.50 and 2.87 Å. The shortest Pb–Hf distance is 3.43 Å and Pb–Pb 3.81 Å.", "Formation energy: −2.631 eV per atom, from fcc Pb (space group Fm-3m), hcp Hf (space group P6_3/mmc) and O₂ molecules.", "Magnetism: no moments survive from a start with parallel spins.", "Band gap (BLYP): 2.95 eV, direct, at Γ. Spin–orbit coupling, which is left out, may narrow this gap. In our tests on 186 insulators with lead, pooled over methods from PBE and r²SCAN to hybrids and G₀W₀, it took 0.3 eV off the gap in the median, and up to 1.4."]}, "run_times": {"this_calculation": ["The learned potential PET-MAD, first guess at the structure, which DFT may not use (40 atoms): 22 s on 4 vCPUs (AMD EPYC).", "BLYP single point (40 atoms, 16 k-points, spin-polarised): 69 s on 4 vCPUs (AMD EPYC).", "BLYP single point (40 atoms, 72 k-points): 12 s on 16 vCPUs (AMD EPYC).", "BLYP relaxation (40 atoms, 16 k-points, 9 steps): 55 s on 16 vCPUs (AMD EPYC).", "BLYP single point with band energies, 2 runs (40 atoms, 16 k-points): 23 s (bands at 14 k-points) and 28 s (bands at 42 k-points) on 16 vCPUs.", "BLYP single point with band energies (40 atoms, 16 k-points, bands at 6 k-points): 34 s on 4 vCPUs (AMD EPYC).", "Together these used 40 vCPU-minutes."]}}